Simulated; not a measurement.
{"formula": "KTlPuCl6", "space_group": "P-31c", "property": "refractive index and optical absorption", "method": {"name": "r²SCAN+rVV10 by independent particles, moved to HSE06's gap, without excitons, local fields, phonons or spin–orbit coupling", "program": "dft", "known_error": "We have no test on magnets, and in our tests on 54 other crystals with direct gaps over 1.2 eV, it missed the refractive index measured below the gap by 3% on average."}, "notes": ["Spin–orbit coupling, which is left out, splits a partly filled f shell, and may change the gap and this spectrum markedly.", "The onsets share the error of HSE06's gap. We have no test on such magnets, and in our tests on four magnetic dioxides of actinides HSE06 missed the measured gap by 0.3 eV on average.", "The remaining notes are on the crystal's structure and ground state.", "A partly filled 5f shell has several states in r²SCAN, and a calculation can end in one that is up to 0.1 eV per atom above the lowest, with another gap and another ranking of the magnetic orders.", "r²SCAN puts the filled 5f levels of plutonium too high and the empty ones too low, so the real gap may be much wider than r²SCAN's, as it was by 1.5 to 2 eV in our tests of three dioxides.", "With spin–orbit coupling a gap in r²SCAN+rVV10 is usually too narrow, so it needn't be nearer the real one than the gap without.", "r²SCAN+rVV10 can choose the wrong magnetic order, or give one to a crystal that really has none."], "caution": "Some of these results are doubtful; see the notes after them.", "values": {"refractive_index_at_long_wavelengths": 1.82, "electronic_permittivity": 3.31, "refractive_index_at_589_nm": 1.96, "refractive_index_at_589_nm_by_polarisation": {"across c": 1.99, "along c": 1.92}, "birefringence_at_long_wavelengths": 0.052, "birefringence_at_589_nm": 0.076, "abbe_number": null, "onset_of_direct_absorption_at_1_per_μm_eV": 2.16, "onset_above_band_gap_eV": 0.08, "onset_of_direct_absorption_at_10_per_μm_eV": 4.53, "direct_absorption_at_589_nm_per_μm": 0, "efficiency_of_an_ideal_solar_cell_0.5_μm_thick_by_direct_absorption_percent": 17.5}, "structure": {"cell": {"a": 7.663, "c": 11.675}, "sites": [["K", "2c", "1/3", "2/3", 0.25], ["Tl", "2b", 0, 0, 0], ["Pu", "2d", "2/3", "1/3", 0.25], ["Cl", "12i", 0.0496, 0.386, 0.6257]], "relaxed_in": "r²SCAN+rVV10", "starting_structure": "a calculated one from the Alexandria database"}, "ground_state": {"method": "r²SCAN+rVV10", "program": "dft", "energy_above_hull_meV_per_atom": 39, "magnetic_order": "ferromagnetic", "kind_of_order_is_decided_in_this_method": false}, "notes_on_the_results": {"notes": ["Every transition is moved up by 0.99 eV, which makes the least direct gap 2.13 eV, as in HSE06. The band gap in HSE06 is 2.08 eV, and without phonons nothing is absorbed between the two. The calculated cell, of 36 atoms, is nearly 2 copies of a smaller one, whose bands it folds together, so the least direct gap here may be an indirect gap of that smaller cell.", "The transition across r²SCAN+rVV10's least direct gap is forbidden or nearly so: its Kane energy 2|p|²/m is under 0.01 eV. No transition at that point up to 3.0 eV higher has a mean Kane energy of 1 eV.", "The polarisations' onsets lie close together: their spread, from where one reaches 1 per μm to where all do, is 0.03 eV.", "Up to 9 eV, the mean ε₂, smoothed by 0.1 eV, has 5 peaks, of which the lowest in energy and the most prominent are 0.65 at 2.6 eV, 1.6 at 5.4 eV, 3.0 at 6.8 eV and 3.4 at 8.0 eV.", "The mean index rises by 0.0639 from 656 to 486 nm, for an Abbe number of 15.1, which doesn't count, since the crystal absorbs at or near those wavelengths.", "Sunlight (AM1.5G) offers 13.0 mA/cm² above the band gap of 2.08 eV, of which a film 500 nm thick on a mirror, with no reflection at its front, absorbs 10.7 by direct transitions. With only the radiative loss of a perfect absorber with that gap, a film's efficiency would be 17.5%.", "In a magnet one shift for all transitions is crude, and those within an ion's own shell, which colour many such crystals, are missing. Its magnetic order, with its orbitals, has less symmetry than the given structure, and so adds to any difference between polarisations. Domains, or warmth, would average that part out. With Tl and Pu, spin–orbit coupling could lower the edge by anything from almost nothing to about 1.2 eV, and no value from this spectrum is corrected for that. If p, d or f levels of Tl and Pu form a band edge, spin–orbit coupling mixes them, which can brighten a weak or forbidden transition, though not one that parity forbids. r²SCAN+rVV10 misplaces the f levels of Pu, so the transitions from or to them are unreliable.", "The order of its spins splits polarisations that the given structure makes alike, so the spread of the onsets is unsure, and the birefringence may owe something to that order.", "The remaining notes are on the crystal's structure and ground state.", "The ground state's moments on plutonium are the spins alone, without the orbital moments that spin–orbit coupling brings. The real moments on plutonium, and their order, may be quite different, or they may vanish.", "The magnetic order is undecided, since the lowest states are too close to rank with confidence.", "A distortion to a lower symmetry strains the crystal by up to 0.2% and shifts atoms by up to 0.07 Å, which is averaged out in the structure that is given.", "The magnetic order is in doubt, since the runs that ranked the orders may have filled the orbitals differently.", "The ground state's band edges weren't searched for again with spin–orbit coupling, so its gap with that may be too wide."]}, "run_times": {"this_property": ["HSE06 single point with band energies, 2 runs (36 atoms, 4 k-points, bands at 8 k-points, spin-polarised): 43 to 45 min each on 32 vCPUs (Intel Xeon).", "PBEsol+U single point, 2 runs (36 atoms, 4 k-points, spin-polarised): 1.9 to 4.1 min each on 4 vCPUs (Intel Xeon).", "PBEsol+U search for the lowest filling of the orbitals (36 atoms, 4 k-points, spin-polarised, light settings): 5.4 min on 16 vCPUs (Intel Xeon).", "r²SCAN+rVV10 single point with independent-particle optics, 2 runs (36 atoms, 45 k-points, spin-polarised): 12 min (1 k-point for the optics, 106 empty bands) and 97 min (251 empty bands, k·p interpolation between the k-points) on 16 vCPUs (Intel Xeon).", "Together these used 78 vCPU-hours."]}}